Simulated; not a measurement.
{"material": "amorphous Si₃N₄", "defect": "interstitial Na", "method": "These results are calculated by density functional theory, in the hybrid HSE06 unless a key names another functional. The film is modelled by 6 periodic cells, with no surface, which were chosen from 32 for a low energy, a wide gap and few dangling bonds. First learned NEP potentials quenched them from the melt at about 20 K/ps and a chosen density, with springs against gas molecules, and the learned PET-MAD-S 1.6 annealed those. r²SCAN then aged each by keeping whichever of over 100 local disturbances lowered it, and r²SCAN+rVV10 relaxed it to zero stress. Plain r²SCAN then relaxed its atoms once more. Each site is a random hollow of a cell. The film only relaxes about the defect, and isn't melted or annealed with it, so an impurity that was there during growth may be bonded otherwise. The search can move the defect by a bond or more, and to another place at each charge. Our plane-wave PAW DFT code relaxed each charge at fixed volume and spin, first in r²SCAN (500 eV) from distorted starts and from the neighbouring charges' structures, and then in HSE06 (450 eV) from the best of those, at Γ. Spin–orbit coupling and zero-point motion are left out. Charged cells have Kumagai and Oba's correction, and vertical levels that of Gake et al., both in our own code, with the film's dielectric constants from perturbation theory in r²SCAN, at Γ in one to three of its cells.", "known_error": "In our tests, mostly on vacancies, H and main-group guests in oxides and nitrides, a site's thermodynamic level in HSE06 moved by 0.05 eV in VASP at the same structures (root mean square), by 0.2 in a cell four times as large, and by 0.2 with 60% more starts, which moved a mean of six sites by 0.1. Most hardly moved, and a few by 1 eV or more. Those starts moved HSE06's vertical levels by 0.4 eV, and formation energies in both HSE06 and r²SCAN by 0.2, apart from two sites in Si₃N₄. Where we compared them, HSE06's gaps of such cells lay from about 1.5 eV under measured ones (SiO₂ and AlN) to about 1 over (Nb₂O₅), so whether a level near an edge is in a real film's gap isn't settled.", "check_against_measurements": "We found no measured level of an identified defect in an amorphous nitride. In HSE06, eleven vertical levels in amorphous oxides were 0.9 eV from measured absorption, photoemission and detrapping energies (root mean square), which misses our bar of 0.6, though an absorption also has the attraction that these leave out. The error in a change was 1.2 eV, against 2.1 for predicting none. HSE06's thermodynamic levels in two silicate glasses failed against redox potentials in melts: under 80% of pairs were in order, and changes were worse than predicting none. A melt compensates each charge and these cells don't, and the errors follow the defect's charge, by about 1 eV for each unit.", "definitions": "A level is the Fermi level at which two relaxed charges are equal in energy, whatever barrier lies between them. A vertical level keeps the atoms of its first charge, and has no attraction between electron and hole. Each method's edges are its own highest filled and lowest empty levels of the same cell with nothing added. They can be tail states, and they and the film's own traps can lie on the miscoordinated atoms that a fast quench leaves. U is the level at which a charge gains an electron less that at which it loses one. It is given only at sites where every carrier is on or beside the defect, and the spin on the Na changes in both steps with no bond between anions made or broken, so its mean needn't be the difference of the mean levels. A carrier counts as spread if under about half of it lies in a sphere of 15 atoms' volume. So small a cell can't hold a shallow, hydrogen-like state. A state with no unpaired electron is spin-restricted. Each method has its own state of each charge, which is the lowest that it found, except that one with a spread carrier has to be 0.7 eV lower to count, and one with a carrier trapped elsewhere 0.5 eV. Charges that weren't tried can be lower, as the film itself can trap further carriers. A bond is any contact within 0.45 Å of the covalent radii's sum that no third atom bridges at over 80°. Formation energies have the Fermi level at the method's own valence edge, and exchange atoms with bcc Na. They leave out what the glass itself gained, where undoing the defect shows a gain. If the Na held all the change, its formal valence would be the charge. An atom's spin or share is that in its Voronoi cell.", "charges_tried": ["+1", "0"], "site": "4 of 6", "place_angstrom": [2.41, 3.51, 7.52], "the_host_cells_atoms_by_number_of_bonds_in_r2scan": {"N": {"2": 3, "3": 56, "4": 5}, "Si": {"4": 46, "5": 2}}, "structure_before_relaxing_made_from_the_r2scan_host": {"lattice_angstrom": [[10.895, -0.11, -0.23], [-0.111, 10.593, 0.037], [-0.231, 0.037, 10.568]], "positions_angstrom": {"N1": [8.18, 4.23, 0.93], "N2": [6.52, 0.1, 9.46], "N3": [7.82, 9.2, 4.79], "N4": [3.16, 2.53, 0.58], "N5": [0.16, 4.86, 8.09], "N6": [5.73, 0.32, 6.84], "N7": [5.23, 3.56, 2.25], "N8": [5.9, 0.13, 4.06], "N9": [1.57, 10.33, 7.78], "N10": [7.11, 6.58, 0.59], "N11": [5.29, 4.15, 7.15], "N12": [2.09, 9.65, 10.44], "N13": [7.27, 9.54, 2.02], "N14": [4.32, 7.58, 6.56], "N15": [3.23, 3.65, 5.17], "N16": [2.48, 4.24, 2.72], "N17": [7.47, 2.34, 8.16], "N18": [1.25, 0.19, 2.22], "N19": [9.86, 2.35, 6.88], "N20": [9.54, 6.27, 9.98], "N21": [8.59, 1.46, 0.4], "N22": [4.88, 6.47, 9.06], "N23": [1.02, 7.09, 6.51], "N24": [9.58, 3.28, 4.01], "N25": [4.81, 5.26, 4.49], "N26": [6.9, 1.74, 2.34], "N27": [1.92, 1.7, 6.45], "N28": [6.91, 8.38, 7.76], "N29": [8.71, 10.39, 7.96], "N30": [4.51, 9.2, 8.72], "N31": [4.66, 8.19, 0.63], "N32": [4.71, 6.1, 1.79], "N33": [8.92, 7.16, 2.11], "N34": [7.29, 5.13, 8.63], "N35": [2.18, 9.92, 4.8], "N36": [9.76, 3.53, 9.56], "N37": [10.87, 2.75, 1.55], "N38": [7.17, 5.26, 3.31], "N39": [8.37, 8.78, 10.25], "N40": [5.85, 2.62, 10.38], "N41": [7.79, 4.11, 5.99], "N42": [1.22, 1.8, 4.05], "N43": [1.27, 2.48, 8.97], "N44": [5.33, 8.03, 3.6], "N45": [9.33, 7.93, 6.5], "N46": [3.6, 4.05, 9.38], "N47": [-0.28, 8.82, 8.97], "N48": [2.66, 8.55, 2.48], "N49": [1.31, 4.8, 0.21], "N50": [10.42, 10.21, 5.78], "N51": [2.99, 6.85, 4.39], "N52": [9.47, 0.51, 3.03], "N53": [5.72, 2.46, 4.88], "N54": [2.82, 5.52, 7.28], "N55": [0.02, 5.5, 2.73], "N56": [2.38, 7.81, 8.79], "N57": [3.78, 1.49, 3.0], "N58": [8.13, 1.24, 5.53], "N59": [3.88, 1.31, 8.79], "N60": [9.49, 5.95, 4.81], "N61": [0.95, 4.51, 5.32], "N62": [0.29, 7.95, 4.06], "N63": [0.25, 8.2, 1.18], "N64": [6.75, 6.78, 5.57], "Si65": [7.53, 9.54, 8.91], "Si66": [2.08, 3.61, 10.06], "Si67": [6.29, 0.96, 5.51], "Si68": [5.5, 5.11, 2.94], "Si69": [5.27, 7.87, 7.98], "Si70": [10.62, 7.15, 2.35], "Si71": [8.03, 5.71, 1.96], "Si72": [4.94, 7.01, 5.02], "Si73": [5.34, 6.65, 0.23], "Si74": [1.35, 0.1, 6.06], "Si75": [7.65, 8.09, 6.18], "Si76": [7.79, 5.53, 4.99], "Si77": [4.2, 5.05, 8.19], "Si78": [5.13, 0.16, 8.33], "Si79": [10.46, 7.28, 5.35], "Si80": [6.63, 3.06, 1.33], "Si81": [-0.21, 3.17, 8.38], "Si82": [4.85, 3.74, 5.55], "Si83": [8.1, 0.59, 1.91], "Si84": [1.75, 2.88, 5.28], "Si85": [2.38, 0.58, 3.5], "Si86": [2.02, 8.28, 4.08], "Si87": [7.11, 1.65, 9.69], "Si88": [3.44, 8.7, 9.91], "Si89": [10.62, 5.05, 9.49], "Si90": [6.99, 3.97, 7.55], "Si91": [8.9, 2.9, 5.45], "Si92": [9.89, 9.35, 7.28], "Si93": [9.53, 2.9, 0.5], "Si94": [7.93, 5.56, 10.0], "Si95": [7.91, 8.21, 1.15], "Si96": [9.12, -0.08, 4.68], "Si97": [0.98, 4.37, 1.87], "Si98": [1.35, 9.15, 8.96], "Si99": [4.19, 7.75, 2.26], "Si100": [2.68, 7.22, 7.19], "Si101": [3.54, 2.98, 2.14], "Si102": [11.0, 1.32, 2.58], "Si103": [2.93, 5.1, 4.26], "Si104": [5.48, 1.63, 3.37], "Si105": [6.51, 9.3, 3.63], "Si106": [1.56, 9.36, 1.39], "Si107": [1.18, 5.39, 6.84], "Si108": [2.27, 1.35, 8.1], "Si109": [10.42, 4.69, 4.07], "Si110": [8.53, 1.32, 7.27], "Si111": [9.9, 7.98, 10.1], "Si112": [4.21, 2.55, 9.93], "Na113": [2.41, 3.51, 7.52]}}, "gap_in_hse06_ev": 4.14, "gap_in_r2scan_ev": 3.26, "levels": [{"charges": "+1/0", "above_valence_edge_in_hse06_ev": 2.48, "below_conduction_edge_in_hse06_ev": 1.65, "above_valence_edge_in_r2scan_ev": 1.82, "notes_on_hse06": ["Here a carrier lies mainly on the film's atoms beyond the defect's first neighbours at charge 0, in a trap that the film has anyway or that the defect made."]}], "states_in_hse06": [{"charge": "+1", "unpaired_electrons": 0, "lowest_of_the_charges_tried_at_fermi_levels": "below 2.48 eV", "formation_energy_in_r2scan_ev": -2.7, "correction_included_in_hse06_ev": 0.34, "bonds_of_the_added_Na": "N at 2.21, N at 2.24, N at 2.35, N at 2.42 Å", "unpaired_electrons_tried_in_either_method": [0], "starts": {"HSE06": 1, "r²SCAN": 7}, "largest_force_ev_per_angstrom": 0.028, "relaxed_positions_of_atoms_that_moved_over_0.15_angstrom": {"Na113": [4.3, -0.81, 5.64]}}, {"charge": "0", "unpaired_electrons": 1, "carriers": "some trapped elsewhere in the film", "lowest_of_the_charges_tried_at_fermi_levels": "above 2.48 eV", "formation_energy_in_r2scan_ev": -0.89, "bonds_of_the_added_Na": "N at 2.22, N at 2.24, N at 2.35, N at 2.39 Å", "atoms_with_most_spin": [{"atom": "Si80", "spin": 0.45, "from_the_added_atom_angstrom": 6.1, "bonds": "N at 1.70, N at 1.71, N at 1.76 Å"}, {"atom": "N1", "spin": 0.14, "from_the_added_atom_angstrom": 8.3, "bonds": "Si at 1.72, Si at 1.78, Si at 1.80 Å"}], "unpaired_electrons_tried_in_either_method": [1], "starts": {"HSE06": 2, "r²SCAN": 15}, "largest_force_ev_per_angstrom": 0.015, "relaxed_positions_of_atoms_that_moved_over_0.15_angstrom": {"N1": [8.57, 4.46, 0.83], "N7": [5.05, 3.4, 2.46], "N20": [9.6, 6.35, 9.82], "Si80": [6.43, 3.08, 1.41], "Si101": [3.41, 2.89, 2.21], "Na113": [4.28, -0.82, 5.64]}}]}